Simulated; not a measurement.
{"formula": "K3CrH7", "space_group": "Fmm2", "property": "Bader charges", "method": {"name": "r²SCAN, with Bader's analysis of the density", "program": "our DFT code", "known_error": "In our tests on over 100 crystals, our DFT code's and VASP's mean charges of an element differed by 0.01 e in the median, and by about 0.3 e at most, in perchlorates, where our DFT code's match a calculation with all the electrons."}, "notes": ["Sites are numbered by element in the order of the structure's list, and are given only where an element's atoms differ by 0.05 e or more.", "A Bader charge is not an oxidation state: in a salt it's usually smaller, and in an alloy it also counts how the atoms share the space.", "Our own script averages the atoms' charges, and gives any maximum of the density on a bond between two like atoms of a non-metal or metalloid to those atoms.", "The remaining notes are on the crystal's structure and ground state.", "r²SCAN can choose the wrong magnetic order, or give one to a crystal that really has none."], "caution": "The crystal's structure or ground state is in some doubt; see the notes after the results.", "structure": {"cell": {"a": 8.422, "b": 8.732, "c": 8.203}, "sites": [["K", "4a", 0, 0, 0], ["K", "8b", 0.25, 0.25, 0.2345], ["Cr", "4a", 0, 0, 0.4777], ["H", "4a", 0, 0, 0.6836], ["H", "8c", 0, 0.2008, 0.4773], ["H", "8d", 0.1105, 0, 0.3129], ["H", "8d", 0.1912, 0, 0.5335]], "relaxed_in": "r²SCAN", "starting_structure": "a calculated one from the Alexandria database"}, "values": {"mean_charges_e": {"K": 0.81, "Cr": 1.26, "H": -0.53}, "charges_of_unlike_sites_e": {"H1": -0.52, "H2": -0.61, "H3": -0.47, "H4": -0.5}, "mean_basin_volumes_Å3": {"K": 21.3, "Cr": 10.1, "H": 11.0}}, "ground_state": {"method": "r²SCAN", "program": "our DFT code", "energy_above_hull_meV_per_atom": 29, "magnetic_order": "antiferromagnetic"}, "notes_on_the_results": {"notes": ["The remaining notes are on the crystal's structure and ground state.", "Without a U, the gap in r²SCAN of a compound with moments on an open d shell can be several times too narrow."]}, "run_times": {"this_property": ["Our DFT code, r²SCAN single point with Bader charges (22 atoms, 144 k-points, spin-polarised): 17 s on 16 vCPUs (AMD EPYC)."]}}